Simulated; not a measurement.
{"formula": "K2LiAsS4", "space_group": "Fddd", "property": "effective masses", "method": {"name": "r²SCAN+rVV10 without spin–orbit coupling or phonons, as the bare bands' conductivity masses, averaged over each edge's carriers at 300 K", "program": "The DFT code and BoltzTraP2 26.3.1", "known_error": "In our tests against HSE06 with spin–orbit coupling, r²SCAN's mean masses were 8% off for the electrons of 12 semiconductors and 13% off for the holes of nine, which were mostly too light."}, "notes": ["A carrier's mass is the harmonic mean over directions.", "The distance to the next band is the least at one k-point, among the states within 0.1 eV of the edge.", "Coordinates of k are in the reciprocal axes of the conventional cell.", "The remaining notes are on the crystal's structure and ground state.", "The gap in r²SCAN+rVV10 is typically 20 to 30% too narrow, by our tests."], "structure": {"origin_choice": 2, "cell": {"a": 5.689, "b": 12.777, "c": 23.173}, "sites": [["K", "16g", 0.125, 0.125, 0.3059], ["Li", "8a", 0.125, 0.125, 0.125], ["As", "8b", 0.125, 0.125, 0.625], ["S", "32h", 0.0945, 0.2742, 0.8224]], "relaxed_in": "r²SCAN+rVV10", "starting_structure": "a calculated one from the Alexandria database"}, "values": {"electron_mass_mₑ": 1.7, "electron_masses_by_direction_mₑ": {"along c": 1.4, "along a": 1.6, "along b": 2.5}, "electron_density_of_states_mass_mₑ": 2.6, "effective_density_of_conduction_states_at_300_K_per_cm3": 1e+20, "conduction_bottom_at": "near k = (0.41, 0.01, 0)", "distance_to_the_next_conduction_band_eV": 0.24, "hole_mass_mₑ": 1.6, "hole_masses_by_direction_mₑ": {"along a": 1.2, "along b": 1.6, "along c": 2.5}, "hole_density_of_states_mass_mₑ": 3.6, "effective_density_of_valence_states_at_300_K_per_cm3": 1.7e+20, "valence_top_at": "Γ", "distance_to_the_next_valence_band_eV": 0.0}, "ground_state": {"method": "r²SCAN+rVV10", "program": "dft", "energy_above_hull_meV_per_atom": 68, "magnetic_order": "none"}, "run_times": {"this_property": ["r²SCAN+rVV10 single point with band energies, 6 runs (16 atoms, 20 k-points): from 10 s (bands at 42 k-points) to 32 s (bands at 320 k-points) on 16 vCPUs, summing to 2.0 min.", "r²SCAN+rVV10 single point with band energies (16 atoms, 20 k-points, bands at 1 k-point): 11 s on 4 vCPUs (Intel Xeon).", "BoltzTraP2, band interpolation and Boltzmann transport (16 atoms, 7 bands, 502 irreducible k-points): 13 s on 4 vCPUs (Intel Xeon).", "Together these used 34 vCPU-minutes."]}}